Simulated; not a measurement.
{"material": "amorphous Al₅₄Si₄₆ oxide", "family": "amorphous high-κ oxides", "design": {"base": "Al", "second": "Si", "second_percent": 46, "third": null, "third_percent": 0, "fourth": null, "fourth_percent": 0, "nitrogen": 0}, "nominal_atomic_percent": {"Al": 19.78, "O": 63.37, "Si": 16.85}, "method": "One cell of this glass, which learned potentials quenched from the melt and DFT then relaxed. One cell's values scatter about the glass's. Springs kept the hot anions from pairing. So fast a quench leaves more disorder than a real glass has, and the composition may really crystallise or unmix. VASP then calculated the cells in r²SCAN+rVV10 at one k-point, without spin. A cell counts as relaxed if no force is over 0.15 eV/Å. A learned potential proposes how the ions follow a strain or a field, and directions in which it slides are pinned. That can leave one cell's modulus a fifth too high. The moduli are Voigt's averages, an upper bound. Neighbours are counted within 1.32 times the cation's usual distance to its three nearest anions, and their means are over the cations. The mean bond length averages each kind of bond's median. The formation energy is from the elements' crystals and molecules, whose runs had their own cutoff and k-meshes, with no correction. The electrons' responses are plain r²SCAN's. The spectrum is of independent electrons on a finer mesh, with the empty bands raised by HSE06's shift. Tauc's line is fitted where α is 30,000 to 200,000 per cm, and no gap is given where it ends well below the cells' lowest transitions. The index is at 633 nm, from ε∞ in a finite field, with that spectrum's dispersion.", "check_against_measurements": {"summary": "Against measurements on dense films and bulk glasses of oxides and oxynitrides, this method's mean error, and its root-mean-square error in a change, were: density 1% low and 5% (45 cases); Young's modulus 18% low and 21% (29 cases); index 1% high and 3% (34 cases); dielectric constant κ 3% low and 37% (76 cases); Tauc gap 13% low and 23% (31 cases, and 1 with no value). Over amorphous materials of all sorts, they were 1% high and 2% for 50 bond lengths, and 1% high and 13% for 53 coordination numbers. No formation energy or thermal conductivity was compared.", "properties": {"density": {"bar": "met", "least_change_taken_as_resolved": "12%"}, "Young's modulus": {"bar": "missed, with an error in a change of 21% (23% among films), against a bar of 11% and 64% for predicting no change", "least_change_taken_as_resolved": "26%"}, "refractive index": {"bar": "missed, with an error in a change of 4.1% among films, against a bar of 3.5% and 19% for predicting no change", "least_change_taken_as_resolved": "7%"}, "dielectric constant κ": {"bar": "missed, with an error in a change of 37% (45% among films), against a bar of 15% and 90% for predicting no change", "least_change_taken_as_resolved": "57%"}, "Tauc gap": {"bar": "missed, with an error in a change of 23%, against a bar of 9% and 39% for predicting no change", "least_change_taken_as_resolved": "26%"}, "mean bond length": {"bar": "missed, with an error in a change of 2.7% among films, against a bar of 2% and 22% for predicting no change", "least_change_taken_as_resolved": "4%"}, "mean coordination number": {"bar": "missed, with an error in a change of 13% (15% among films), against a bar of 10% and 69% for predicting no change", "least_change_taken_as_resolved": "17%"}}}, "atoms_in_the_cell": {"Al": 20, "O": 64, "Si": 17}, "density_g_per_cm3": 2.733, "youngs_modulus_gpa": 88.729, "mean_coordination": 4.243, "mean_bond_length_angstrom": 1.725, "formation_energy_ev_per_atom": -3.039, "static_dielectric_constant": 6.733, "refractive_index": 1.584, "tauc_gap_ev": 6.463, "bulk_modulus_gpa": 68.474, "shear_modulus_gpa": 34.551, "electronic_dielectric_constant": 2.478, "hse06_gap_between_levels_at_gamma_ev": 5.606, "failures": [], "structure_from_the_learned_potential": {"cubic_cell_side_angstrom": 10.776, "positions_angstrom": {"Al": [[2.764, 2.524, 4.123], [4.351, 5.422, 10.423], [2.722, 1.761, 1.236], [5.641, 5.919, 5.238], [0.146, 6.496, 5.704], [7.337, 3.375, 6.093], [9.467, 8.87, 6.975], [5.16, 8.435, 10.342], [8.909, 5.809, 7.788], [5.187, 6.986, 2.214], [6.328, 4.283, 8.628], [1.943, 8.413, 5.663], [8.494, 0.362, 1.87], [10.7, 1.776, 10.766], [7.774, 0.505, 7.211], [8.508, 0.442, 4.612], [3.165, 5.504, 4.492], [8.675, 5.598, 4.423], [6.919, 7.468, 8.58], [4.209, 3.881, 7.296]], "O": [[9.337, 5.768, 6.013], [4.798, 10.173, 3.047], [3.707, 9.054, 9.62], [3.72, 1.209, 4.593], [0.142, 8.344, 5.966], [10.184, 1.112, 1.586], [1.713, 3.385, 5.214], [0.333, 8.929, 10.752], [1.441, 9.273, 8.371], [6.704, 7.834, 2.074], [3.333, 8.429, 6.963], [6.996, 5.764, 8.018], [0.42, 2.849, 7.51], [9.222, 1.219, 7.762], [9.666, 2.839, 9.734], [9.748, 9.631, 8.516], [3.134, 0.1, 1.093], [0.135, 6.22, 7.618], [4.591, 4.429, 8.983], [7.582, 1.625, 5.704], [1.001, 7.394, 2.012], [8.195, 7.251, 4.021], [8.493, 7.596, 7.712], [5.009, 5.322, 1.404], [10.514, 6.034, 3.913], [9.329, 8.348, 1.779], [2.239, 4.686, 7.46], [2.149, 5.331, 3.11], [5.745, 7.521, 5.767], [6.83, 0.235, 8.659], [1.414, 2.747, 0.398], [5.033, 10.025, 5.716], [5.564, 10.284, 0.319], [7.973, 1.626, 2.939], [7.007, 8.673, 10.016], [4.328, 8.319, 1.275], [3.947, 3.769, 3.608], [1.705, 1.665, 2.831], [3.17, 2.459, 7.18], [8.435, 10.054, 6.062], [4.656, 6.365, 3.77], [7.061, 3.533, 9.971], [1.96, 6.657, 5.371], [5.947, 3.326, 7.181], [0.796, 4.769, 9.612], [0.316, 4.938, 1.417], [7.028, 4.877, 5.163], [5.701, 8.614, 7.996], [4.245, 5.05, 5.921], [8.977, 5.347, 9.627], [0.581, 0.558, 9.812], [0.652, 9.9, 2.476], [8.093, 0.198, 0.237], [8.794, 3.998, 3.688], [2.693, 9.521, 4.59], [10.231, 0.756, 4.204], [2.796, 5.105, 0.312], [8.108, 9.95, 3.203], [4.123, 2.757, 1.287], [2.43, 6.837, 8.888], [6.375, 3.56, 2.574], [8.654, 3.751, 7.386], [8.664, 3.601, 1.155], [5.373, 6.758, 9.978]], "Si": [[4.834, 3.855, 2.227], [8.533, 4.009, 10.364], [9.696, 2.663, 8.019], [0.275, 9.823, 9.383], [5.019, 8.653, 6.574], [1.389, 5.679, 8.433], [0.763, 5.921, 2.66], [1.374, 4.451, 0.297], [8.055, 8.273, 2.818], [4.025, 10.44, 4.488], [4.395, 9.983, 1.494], [6.966, 10.316, 10.091], [7.955, 3.236, 2.588], [2.762, 8.402, 8.569], [0.368, 0.656, 2.905], [0.136, 8.651, 1.544], [1.81, 3.21, 6.818]]}}, "structure_relaxed_by_dft": {"cubic_cell_side_angstrom": 10.743, "positions_angstrom": {"Al": [[2.753, 2.536, 4.102], [4.333, 5.415, 10.395], [2.716, 1.766, 1.225], [5.626, 5.915, 5.209], [0.137, 6.486, 5.682], [7.304, 3.362, 6.069], [9.42, 8.845, 6.953], [5.151, 8.426, 10.296], [8.878, 5.79, 7.768], [5.179, 6.972, 2.19], [6.299, 4.254, 8.604], [1.926, 8.41, 5.642], [8.475, 0.356, 1.856], [10.664, 1.771, 10.741], [7.713, 0.506, 7.168], [8.468, 0.44, 4.584], [3.156, 5.513, 4.473], [8.648, 5.567, 4.416], [6.896, 7.427, 8.581], [4.178, 3.88, 7.269]], "O": [[9.31, 5.73, 6.002], [4.818, 10.157, 3.048], [3.691, 9.036, 9.593], [3.727, 1.236, 4.574], [0.123, 8.331, 5.936], [10.154, 1.115, 1.589], [1.667, 3.328, 5.199], [0.361, 8.878, 10.712], [1.432, 9.246, 8.322], [6.7, 7.799, 2.03], [3.328, 8.409, 6.931], [6.966, 5.734, 7.997], [0.417, 2.808, 7.517], [9.167, 1.196, 7.739], [9.626, 2.822, 9.711], [9.701, 9.593, 8.501], [3.123, 0.106, 1.098], [0.138, 6.222, 7.592], [4.562, 4.423, 8.955], [7.544, 1.622, 5.675], [1.057, 7.367, 2.025], [8.147, 7.207, 4.009], [8.455, 7.569, 7.691], [5.006, 5.308, 1.394], [10.466, 6.032, 3.898], [9.334, 8.274, 1.781], [2.227, 4.658, 7.419], [2.111, 5.239, 3.129], [5.727, 7.521, 5.727], [6.774, 0.251, 8.616], [1.403, 2.749, 0.406], [5.033, 10.029, 5.724], [5.553, 10.268, 0.317], [7.946, 1.6, 2.946], [7.002, 8.661, 9.986], [4.318, 8.303, 1.274], [3.952, 3.766, 3.603], [1.707, 1.667, 2.822], [3.162, 2.436, 7.169], [8.39, 10.02, 6.034], [4.634, 6.361, 3.744], [7.033, 3.518, 9.954], [1.95, 6.657, 5.337], [5.915, 3.31, 7.156], [0.798, 4.749, 9.571], [0.286, 4.943, 1.4], [7.001, 4.858, 5.136], [5.678, 8.567, 7.988], [4.231, 5.05, 5.897], [8.95, 5.338, 9.607], [0.578, 0.554, 9.786], [0.655, 9.87, 2.467], [8.085, 0.225, 0.218], [8.794, 3.96, 3.703], [2.697, 9.514, 4.577], [10.2, 0.749, 4.206], [2.781, 5.115, 0.33], [8.096, 9.903, 3.176], [4.124, 2.752, 1.271], [2.44, 6.811, 8.854], [6.373, 3.553, 2.569], [8.614, 3.729, 7.37], [8.652, 3.574, 1.165], [5.375, 6.743, 9.954]], "Si": [[4.832, 3.846, 2.221], [8.508, 3.996, 10.346], [9.652, 2.636, 8.002], [0.273, 9.783, 9.353], [5.009, 8.639, 6.56], [1.391, 5.663, 8.395], [0.758, 5.896, 2.656], [1.362, 4.448, 0.297], [8.044, 8.229, 2.797], [4.033, 10.433, 4.482], [4.391, 9.965, 1.498], [6.948, 10.305, 10.05], [7.946, 3.212, 2.598], [2.758, 8.381, 8.532], [0.373, 0.657, 2.908], [0.168, 8.607, 1.541], [1.791, 3.168, 6.799]]}}, "run_times": ["melt and quench on the learned potential PET-MAD-S 1.6 (with VASP's single points, to correct its pressure), 6 runs (101 atoms): 6,151 to 7,546 s each on 4 vCPUs (AMD EPYC).", "r²SCAN+rVV10 relaxation in VASP, 6 runs (101 atoms): 190 to 392 s each on 16 vCPUs (AMD EPYC, Intel Xeon).", "r²SCAN response to a field in VASP, 4 runs (101 atoms): 513 to 1,297 s each on 16 vCPUs (AMD EPYC, Intel Xeon).", "r²SCAN+rVV10 force constants in VASP, 4 runs (101 atoms): 355 to 658 s each on 16 vCPUs (AMD EPYC).", "r²SCAN+rVV10 elastic constants in VASP, 5 runs (101 atoms): 469 to 1,072 s each on 16 vCPUs (AMD EPYC, Intel Xeon).", "HSE06 levels in VASP, 4 runs (101 atoms): 97 to 176 s each on 16 vCPUs (AMD EPYC, Intel Xeon).", "r²SCAN optical spectrum in VASP, 4 runs (101 atoms): 340 to 566 s each on 16 vCPUs (AMD EPYC).", "r²SCAN+rVV10 elastic constants in VASP, with no result: 901 s on 16 vCPUs (AMD EPYC)."]}